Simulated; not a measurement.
{"formula": "Na2MnRh2S6", "space_group": "C2/m", "property": "Bader charges", "method": {"name": "r²SCAN, with Bader's analysis of the density", "program": "our DFT code", "known_error": "In our tests on over 100 crystals, our DFT code's and VASP's mean charges of an element differed by 0.01 e in the median, and by about 0.3 e at most, in perchlorates, where our DFT code's match a calculation with all the electrons."}, "notes": ["A Bader charge is not an oxidation state: in a salt it's usually smaller, and in an alloy it also counts how the atoms share the space.", "Our own script averages the atoms' charges, and gives any maximum of the density on a bond between two like atoms of a non-metal or metalloid to those atoms.", "The remaining notes are on the crystal's structure and ground state.", "r²SCAN can choose the wrong magnetic order, or give one to a crystal that really has none."], "caution": "The crystal's structure or ground state is in some doubt; see the notes after the results.", "values": {"mean_charges_e": {"Na": 0.86, "Mn": 1.36, "Rh": 0.64, "S": -0.73}, "mean_basin_volumes_Å3": {"Na": 9.4, "Mn": 9.3, "Rh": 14.0, "S": 25.4}}, "structure": {"cell": {"a": 6.089, "b": 10.555, "c": 6.834, "beta": 107.46}, "sites": [["Na", "4g", 0, 0.1667, 0], ["Mn", "2c", 0, 0, 0.5], ["Rh", "4h", 0, 0.3325, 0.5], ["S", "4i", 0.2652, 0, 0.3088], ["S", "8j", 0.2297, 0.1657, 0.6904]], "relaxed_in": "r²SCAN", "starting_structure": "a calculated one from the Alexandria database"}, "ground_state": {"method": "r²SCAN", "program": "our DFT code", "energy_above_hull_meV_per_atom": 5, "magnetic_order": "antiferromagnetic"}, "notes_on_the_results": {"notes": ["The remaining notes are on the crystal's structure and ground state.", "Without a U, the gap in r²SCAN of a compound with moments on an open d shell can be several times too narrow."]}, "run_times": {"this_property": ["Our DFT code, r²SCAN single point with Bader charges (22 atoms, 96 k-points, spin-polarised): 64 s on 16 vCPUs (Intel Xeon)."]}}